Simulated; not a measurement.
{"formula": "Al2PuBr8", "space_group": "C2/c", "property": "relaxed structure and formation energy", "method": {"name": "r²SCAN+rVV10", "program": "dft", "known_error": "On compounds of Pa to Cm in our tests, with or without rVV10, it missed over 50 measured formation enthalpies by 0.07 to 0.08 eV per atom and 147 volumes by 2.2% on average."}, "notes": ["The values with spin–orbit coupling rest on a further run, with no atom moved and the spins started along c. All the others leave it out. With Pa to Cm we haven't tested the coupling's effect on the formation energy against measurement, and it can differ much between functionals and between programs.", "The hull is built from a list of measured and predicted phases of these elements, in the same method. Most of those were relaxed by a learned potential and then loosely by DFT, which in a few left the potential's cell as it was.", "In our tests the cohesive energies of Th to Cm missed by up to 1 eV per atom.", "The density takes Pu's mass number as 244.", "A label such as Br1 counts that element's sites, in the structure's order.", "The formation energy is relative to fcc Al, distorted δ-Pu (not its usual form, antiferromagnetic in r²SCAN+rVV10, unlike the real metal) and solid Br₂.", "Our list of phases has no other structure of this formula, so none was compared.", "A partly filled 5f shell has several states in r²SCAN, and a calculation can end in one that is up to 0.1 eV per atom above the lowest, with another gap and another ranking of the magnetic orders.", "The moments on plutonium are the spins alone, without the orbital moment, which opposes the spin and is usually as large or larger. The real moments on plutonium, and their order, may be quite different, or they may vanish. With five 5f electrons plutonium's real moment is about 1 μB at most, and with six it is zero, so a larger spin here doesn't mean a larger real moment.", "Plutonium has no stable isotope, so this crystal is radioactive.", "With spin–orbit coupling a gap in r²SCAN+rVV10 is usually too narrow, so it needn't be nearer the real one than the gap without.", "r²SCAN+rVV10 can choose the wrong magnetic order, or give one to a crystal that really has none."], "caution": "Some of these results are doubtful; see the notes after them.", "structure": {"cell": {"a": 17.269, "b": 9.892, "c": 10.599, "beta": 125.83}, "sites": [["Al", "8f", 0.0968, 0.26, 0.057], ["Pu", "4e", 0, 0.0301, 0.25], ["Br", "8f", 0.0605, 0.1722, 0.5906], ["Br", "8f", 0.1081, 0.47, 0.9885], ["Br", "8f", 0.1447, 0.2424, 0.3119], ["Br", "8f", 0.1843, 0.1025, 1.026]], "relaxed_in": "r²SCAN+rVV10", "before_relaxation": {"source": "a calculated one from the Alexandria database", "space_group": "C2/c", "cell": {"a": 19.105, "b": 10.585, "c": 10.291, "beta": 121.11}, "sites": [["Al", "8f", 0.0968, 0.2467, 0.059], ["Pu", "4e", 0, 0.0314, 0.25], ["Br", "8f", 0.0413, 0.1704, 0.5706], ["Br", "8f", 0.1098, 0.4453, 0.9935], ["Br", "8f", 0.1351, 0.2239, 0.3143], ["Br", "8f", 0.1641, 0.0931, 0.9996]]}}, "values": {"formation_energy_eV_per_atom": -1.408, "energy_above_hull_meV_per_atom": 51, "cohesive_energy_eV_per_atom": 3.5, "band_gap_eV": 0.73, "gap_is_direct": true, "least_direct_gap_eV": 0.73, "density_g_per_cm3": 4.24, "volume_Å3_per_atom": 33.36, "magnetic_order": "ferromagnetic", "kind_of_order_is_decided_in_this_method": false, "net_moment_μB_per_formula_unit": 6.0, "formation_energy_with_spin_orbit_eV_per_atom": -1.372, "band_gap_with_spin_orbit_eV": 0.51, "dimensions_of_bonding": 1, "is_polar": false, "nearest_neighbours_Å": {"Al–Br": 2.25, "Pu–Br": 3.03}, "neighbours": {"Al": "4 Br (1 at 2.25, 2 at 2.32 and 1 at 2.37 Å) [AlBr₄ tetrahedron, angles 103 to 114°]", "Pu": "8 Br at 3.03 to 3.42 Å [PuBr₈ triangular dodecahedron]", "Br1": "1 Al at 2.37 Å and 2 Pu at 3.16 and 3.42 Å", "Br2": "1 Al at 2.25 Å", "Br3": "1 Al at 2.32 Å and 1 Pu at 3.03 Å", "Br4": "1 Al at 2.32 Å and 1 Pu at 3.08 Å"}, "shortest_distances_of_other_pairs_Å": {"Al–Pu": 3.91}, "lowest_mixture_of_other_formulas": [{"formula": "AlBr3", "space_group": "C2/m", "share_of_atoms": 0.606, "formation_energy_eV_per_atom": -1.246, "structure_is_by_analogy": true}, {"formula": "PuBr3", "space_group": "C2/m", "share_of_atoms": 0.364, "formation_energy_eV_per_atom": -1.936, "structure_is_from": "the Materials Project"}, {"formula": "Al", "share_of_atoms": 0.03}], "energy_above_that_mixture_meV_per_atom": 51}, "notes_on_the_results": {"notes": ["DFT reaches this structure both by itself and after a learned potential has taken the relaxation's first steps. No distortion of lower symmetry was looked for, except any that an order of spins or orbitals brings, so the crystal may be unstable against one.", "Through its 4 Br, Al shares edges with 2 Pu. Through its 8 Br, Pu shares edges with 4 Al and 2 Pu.", "The strongest bonds, judged by their lengths, form chains, and the shortest contact between those is Br–Br at 3.49 Å.", "The AlBr₃ in the mixture lies 26 meV per atom below a measured form, which is in space group P2_1/c (COD 1557154).", "The magnetic order is undecided, since an order that lay near or below parallel spins in rougher runs has no final run on this structure.", "Relaxing the crystal in its magnetic order failed or led to another order, so its structure is not its own minimum.", "A distortion to a lower symmetry shifts atoms by up to 0.03 Å, which is averaged out in the structure that is given. Before that averaging, Pu has 8 Br at 3.03 to 3.42 Å.", "The band gap is direct, at Γ. Both edges of the gap belong to the majority spin. r²SCAN puts the filled 5f levels of plutonium too high and the empty ones too low, so the real gap may be much wider than r²SCAN's, as it was by 1.5 to 2 eV in our tests of three dioxides.", "Spin–orbit coupling changes the gap by at most a third, and on average narrows the direct gaps by under a third of the least one, so the bands are taken not to be inverted by it."]}, "run_times": {"relaxation_and_ground_state": ["The learned potential PET-OMat, first guess at the structure, which DFT may not use (22 atoms): 12 s on 4 vCPUs (Intel Xeon).", "r²SCAN+rVV10 single point, 26 runs (spin-polarised): from 46 s (22 atoms, 36 k-points, light settings) to 33 min (44 atoms, 18 k-points, light settings) on 16 vCPUs, summing to 3.0 h.", "r²SCAN+rVV10 single point, 2 runs (44 atoms, spin-polarised): 8.0 min (18 k-points, light settings) and 53 min (32 k-points) on 32 vCPUs.", "r²SCAN+rVV10 relaxation, 3 runs (22 atoms, spin-polarised): from 2.8 min (16 k-points, 4 steps) to 19 min (24 k-points, 20 steps) on 16 vCPUs (Intel Xeon), summing to 40 min.", "r²SCAN+rVV10 relaxation, 10 runs (spin-polarised): from 16 min (22 atoms, 3×3×3 k-mesh, 12 steps) to 3.9 h (44 atoms, 18 k-points, 13 steps) on 32 vCPUs, summing to 13 h.", "r²SCAN+rVV10 relaxation, with its SCF unconverged, 11 runs (spin-polarised): from 4.0 min (22 atoms, 3×3×3 k-mesh) to 24 min (44 atoms, 32 k-points) on 16 vCPUs, summing to 2.4 h.", "r²SCAN+rVV10 single point, with its SCF unconverged, 2 runs (44 atoms, spin-polarised): 11 min (18 k-points, light settings) and 24 min (32 k-points) on 16 vCPUs.", "r²SCAN+rVV10 single point with band energies, 3 runs (22 atoms, spin-polarised): from 5.5 min (3×3×3 k-mesh, bands at 19 k-points) to 12 min (4×4×4 k-mesh, bands at 46 k-points) on 16 vCPUs (AMD EPYC), summing to 28 min.", "r²SCAN+rVV10+SOC single point with band energies, 2 runs (22 atoms, 3×3×3 k-mesh): 19 min (bands at 19 k-points) and 30 min (with a search for the band edges over many further k-points) on 16 vCPUs (AMD EPYC).", "Together these used 586 vCPU-hours."]}}